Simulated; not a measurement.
{"formula": "Mg5Cu4Zn", "space_group": "P4/mmm", "property": "relaxed structure and formation energy", "method": {"name": "r²SCAN", "program": "dft", "known_error": "On alloys and other crystals with few anions or none in our tests, it missed measured formation enthalpies by 0.05 eV per atom and volumes by 1.5% on average. Its competing phases and elements may have used any of our builds. Put on one zero, their energies agreed within 0.13 meV per atom in nine of ten, but about one magnetic run in fifty ended in another state."}, "notes": ["A learned potential took the relaxation's first steps, and DFT finished it. No distortion of lower symmetry was looked for, except any that an order of spins or orbitals brings, so the crystal may be unstable against one.", "The hull is built from a list of measured and predicted phases of these elements, in the same method. Most of those were relaxed by a learned potential and then loosely by DFT, which in a few left the potential's cell as it was.", "In our tests the cohesive energies of 22 transition metals missed by 0.4 eV per atom on average, and a compound carries its elements' errors in proportion.", "The states at the Fermi level are averaged over about 0.1 eV.", "A label such as Mg1 counts that element's sites, in the structure's order.", "The formation energy is relative to hcp Mg, fcc Cu and hcp Zn.", "Our list of phases has no other structure of this formula, so none was compared."], "structure": {"cell": {"a": 3.15, "c": 15.713}, "sites": [["Mg", "1a", 0, 0, 0], ["Mg", "2g", 0, 0, 0.1956], ["Mg", "2g", 0, 0, 0.3909], ["Cu", "2h", 0.5, 0.5, 0.0981], ["Cu", "2h", 0.5, 0.5, 0.293], ["Zn", "1d", 0.5, 0.5, 0.5]], "relaxed_in": "r²SCAN", "before_relaxation": {"source": "a calculated one from the Alexandria database", "space_group": "P4/mmm", "cell": {"a": 3.191, "c": 15.792}, "sites": [["Mg", "1a", 0, 0, 0], ["Mg", "2g", 0, 0, 0.1936], ["Mg", "2g", 0, 0, 0.3877], ["Cu", "2h", 0.5, 0.5, 0.0969], ["Cu", "2h", 0.5, 0.5, 0.2905], ["Zn", "1d", 0.5, 0.5, 0.5]]}}, "values": {"formation_energy_eV_per_atom": -0.067, "energy_above_hull_meV_per_atom": 71, "cohesive_energy_eV_per_atom": 2.63, "band_gap_eV": 0.0, "states_at_fermi_level_per_eV_per_atom": 0.28, "unenhanced_sommerfeld_coefficient_mJ_per_K2_per_mol_of_atoms": 0.66, "density_g_per_cm3": 4.7, "volume_Å3_per_atom": 15.59, "magnetic_order": "none", "dimensions_of_bonding": 3, "is_polar": false, "nearest_neighbours_Å": {"Mg–Cu": 2.7, "Mg–Zn": 2.81}, "neighbours": {"Mg1": "8 Cu at 2.71 Å and 6 Mg (2 at 3.07 and 4 at 3.15 Å)", "Mg2": "8 Cu at 2.70 Å and 6 Mg (2 at 3.07 and 4 at 3.15 Å)", "Mg3": "4 Cu at 2.71 Å, 4 Zn at 2.81 Å and 5 Mg (1 at 3.07 and 4 at 3.15 Å)", "Cu1": "8 Mg (4 at 2.70 and 4 at 2.71 Å) and 6 Cu (1 at 3.06, 1 at 3.08 and 4 at 3.15 Å)", "Cu2": "8 Mg (4 at 2.70 and 4 at 2.71 Å), 5 Cu (1 at 3.06 and 4 at 3.15 Å) and 1 Zn at 3.25 Å", "Zn": "8 Mg at 2.81 Å, 4 Zn at 3.15 Å and 2 Cu at 3.25 Å"}, "lowest_mixture_of_other_formulas": [{"formula": "Mg2Cu", "space_group": "Fddd", "share_of_atoms": 0.5, "formation_energy_eV_per_atom": -0.095, "structure_is_from": "the Materials Project"}, {"formula": "Mg2Cu3Zn", "space_group": "P6_3/mmc", "share_of_atoms": 0.4, "formation_energy_eV_per_atom": -0.173, "structure_is_from": "Alexandria"}, {"formula": "MgCuZn", "space_group": "Imma", "share_of_atoms": 0.1, "formation_energy_eV_per_atom": -0.208, "structure_is_from": "the Materials Project"}], "energy_above_that_mixture_meV_per_atom": 71}, "notes_on_the_results": {"notes": ["No lower state came from starting with parallel spins."]}, "run_times": {"relaxation_and_ground_state": ["The learned potential PET-MAD, first guess at the structure, which DFT may not use (10 atoms): 13 s on 4 vCPUs (AMD EPYC).", "r²SCAN single point, 5 runs (10 atoms): from 9 s (256 k-points, light settings) to 16 s (576 k-points) on 4 vCPUs (AMD EPYC), summing to 63 s.", "r²SCAN relaxation, 2 runs (10 atoms): 15 s (288 k-points, 9 steps) and 15 s (576 k-points, 6 steps) on 16 vCPUs (AMD EPYC).", "r²SCAN single point with band energies (10 atoms, 324 k-points, bands at 162 k-points): 9 s on 16 vCPUs (AMD EPYC).", "Together these used 15 vCPU-minutes."]}}